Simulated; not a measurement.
{"subject": "Segregation of Zn to the coincidence interface of Cu(111) with bcc Ta(110)", "series": ["Guests at the coincidence interface of Cu(111) with bcc Ta(110), in which the guest changes", "Zn at the interfaces of Cu (fcc), in which the other material or the faces that meet changes"], "method": "Plane-wave PAW r²SCAN, at a cutoff of 450 eV, with no spin–orbit coupling, zero-point energy or entropy. The periodic cell has 138 sites and one guest for every 0.78 nm² of the interface, 8.8 Å from its images. Its size is fixed, and its second interface, whose atoms are held, is 14.7 Å away across the Cu. The learned potential PET-MAD proposed forms at the interface from 43 starts. r²SCAN relaxed 13 of those forms, mostly the likeliest to be lowest. The perfect crystal, in a cell of 108 sites, was searched likewise. The starts had the guest both on sites and in holes, and an atom that it replaces goes to the perfect crystal. A guest beside a vacancy wasn't tried, and a large one may lie lower there. Nor was it tried on the sites of the Ta or inside that, where it may lie lower. Relaxations ran to 0.015 eV/Å, looser than the program's default, on 5 k-points with a Gaussian smearing of 0.25 eV. Each energy is a single point on 31 k-points, at a smearing of 0.15 eV, with a search for lower electronic states, extrapolated to no smearing. In those the program solves a few k-points and interpolates to the rest, which isn't its default, and the search's trials take a coarser mesh. The other cells' meshes are about as dense. The other methods are such single points on r²SCAN's lowest structures, scaled to their own volume of Cu: PBEsol (360 eV, lengths × 0.9964) and RPBE (360 eV, lengths × 1.0269). Neighbours are an element's atoms up to 1.25 times as far as its nearest. A segregation energy is a form's energy less that of the guest's lowest form in the perfect crystal, so a negative one means that the interface binds it. Whether the guest would dissolve or precipitate isn't tested.", "known_errors": "In our tests on 6 cases at interfaces, twice the area moved the lowest segregation energy by 0.04 eV on average (8% of the mean size, and at most 0.11 eV), and the change in the work of separation by 0.07 eV on average (8% of the mean size, and at most 0.18 eV). Harder searches on other potentials found a form over 0.05 eV lower, in the bulk or at the interface, in none of 20 random cases, and on the faces in 4 of 20. None of those tests had a compound wire or SiO2. ", "lab_check": "Too few measurements could be compared to pass or fail our segregation energies at interfaces. Against the only one, a loosely measured enthalpy at Al's interface with Al₂O₃, r²SCAN bound the guest too weakly, by 57% of the measured size.", "clean_interface": {"method": "r²SCAN", "surface_cells_of_wire_and_partner": [14, 10], "angle_between_their_shortest_lattice_vectors_deg": 10.2, "wire_strain_percent": 0, "partner_principal_strains_percent": [3.1, -2.7], "wire_thickness_A": 14.7, "partner_thickness_A": 9.2, "wire_atoms_in_a_full_layer": 14, "wire_atoms_added_at_the_interface": 0, "wires_outer_layers": [{"atoms": 14, "spacing_from_the_partners_first_layer_A": 2.31}], "pairs_across_the_interface": {"Cu-Ta": {"shortest_A": 2.53, "within_3.62_A": {"pairs_per_nm2": 58.1, "mean_A": 2.99}}}, "work_of_separation_J_m2": 3.49, "work_of_parting_one_layer_within_the_wire_J_m2": 3.08, "found_by": "learned potentials' searches over translations and the number of the wire's atoms, with the lowest forms relaxed in r²SCAN. The orientation and termination were chosen, and the interface was kept sharp."}, "in_the_perfect_crystal": [{"form": "in place of Cu", "r²SCAN": {"site_without_the_guest": {"neighbours": "12 Cu at a mean 2.53 Å", "Voronoi_volume_A3": 11.4}, "guest_to_neighbours_A": {"Cu": [2.54, 2.54, 2.54, 2.54, 2.54, 2.54, 2.54, 2.54, 2.54, 2.54, 2.54, 2.54]}, "guest_Voronoi_volume_A3": 11.6, "largest_move_of_the_host_A": 0.02, "guest_Bader_charge_e": 0.24}}], "at_the_interface": [{"form": "in place of Cu, 3.1 Å from the plane", "such_places_per_nm2": 1.29, "r²SCAN": {"site_without_the_guest": {"neighbours": "12 Cu at a mean 2.56 Å", "Voronoi_volume_A3": 11.8}, "guest_to_neighbours_A": {"Cu": [2.5, 2.51, 2.53, 2.54, 2.55, 2.55, 2.57, 2.61, 2.62, 2.63, 2.64, 2.66]}, "guest_Voronoi_volume_A3": 12.1, "largest_move_of_the_host_A": 0.05, "guest_Bader_charge_e": 0.23, "segregation_energy_eV": -0.07}}, {"form": "in place of Cu, 3.2 Å from the plane", "such_places_per_nm2": 1.29, "r²SCAN": {"site_without_the_guest": {"neighbours": "12 Cu at a mean 2.56 Å", "Voronoi_volume_A3": 11.8}, "guest_to_neighbours_A": {"Cu": [2.51, 2.52, 2.53, 2.53, 2.55, 2.56, 2.57, 2.58, 2.6, 2.62, 2.67, 2.69]}, "guest_Voronoi_volume_A3": 12.1, "largest_move_of_the_host_A": 0.08, "guest_Bader_charge_e": 0.23, "segregation_energy_eV": -0.06}}, {"form": "in place of Cu, 3.2 Å from the plane", "such_places_per_nm2": 1.29, "r²SCAN": {"site_without_the_guest": {"neighbours": "12 Cu at a mean 2.54 Å", "Voronoi_volume_A3": 11.6}, "guest_to_neighbours_A": {"Cu": [2.5, 2.51, 2.52, 2.54, 2.55, 2.56, 2.56, 2.57, 2.57, 2.6, 2.62, 2.62]}, "guest_Voronoi_volume_A3": 11.9, "largest_move_of_the_host_A": 0.08, "guest_Bader_charge_e": 0.23, "segregation_energy_eV": -0.04}}, {"form": "in place of Cu, 3.2 Å from the plane", "such_places_per_nm2": 1.29, "r²SCAN": {"site_without_the_guest": {"neighbours": "12 Cu at a mean 2.54 Å", "Voronoi_volume_A3": 11.6}, "guest_to_neighbours_A": {"Cu": [2.52, 2.53, 2.53, 2.54, 2.54, 2.55, 2.55, 2.57, 2.58, 2.59, 2.6, 2.6]}, "guest_Voronoi_volume_A3": 11.8, "largest_move_of_the_host_A": 0.03, "guest_Bader_charge_e": 0.23, "segregation_energy_eV": -0.03}}, {"form": "in place of Cu, 3.2 Å from the plane", "such_places_per_nm2": 1.29, "r²SCAN": {"site_without_the_guest": {"neighbours": "12 Cu at a mean 2.54 Å", "Voronoi_volume_A3": 11.6}, "guest_to_neighbours_A": {"Cu": [2.52, 2.53, 2.54, 2.55, 2.55, 2.56, 2.56, 2.56, 2.57, 2.57, 2.59, 2.61]}, "guest_Voronoi_volume_A3": 11.8, "largest_move_of_the_host_A": 0.05, "guest_Bader_charge_e": 0.23, "segregation_energy_eV": -0.03}}, {"form": "in place of Cu, 3.2 Å from the plane", "such_places_per_nm2": 1.29, "r²SCAN": {"site_without_the_guest": {"neighbours": "12 Cu at a mean 2.55 Å", "Voronoi_volume_A3": 11.6}, "guest_to_neighbours_A": {"Cu": [2.51, 2.52, 2.52, 2.53, 2.55, 2.55, 2.56, 2.56, 2.59, 2.59, 2.61, 2.7]}, "guest_Voronoi_volume_A3": 11.9, "largest_move_of_the_host_A": 0.1, "guest_Bader_charge_e": 0.24, "segregation_energy_eV": -0.02}}, {"form": "in place of Cu, 1.0 Å from the plane (the roomiest site)", "such_places_per_nm2": 1.29, "r²SCAN": {"site_without_the_guest": {"neighbours": "9 Cu at a mean 2.60 Å and 4 Ta at a mean 2.98 Å", "Voronoi_volume_A3": 13.2}, "guest_to_neighbours_A": {"Cu": [2.48, 2.51, 2.53, 2.54, 2.6, 2.62, 2.64, 2.66, 2.8], "Ta": [2.7, 3.01, 3.1, 3.25]}, "guest_Voronoi_volume_A3": 13.4, "largest_move_of_the_host_A": 0.08, "guest_Bader_charge_e": 0.0, "segregation_energy_eV": 0.01}}, {"form": "in place of Cu, 3.4 Å from the plane (the tightest site)", "such_places_per_nm2": 1.29, "r²SCAN": {"site_without_the_guest": {"neighbours": "12 Cu at a mean 2.52 Å", "Voronoi_volume_A3": 11.2}, "guest_to_neighbours_A": {"Cu": [2.46, 2.49, 2.49, 2.5, 2.5, 2.54, 2.54, 2.55, 2.56, 2.56, 2.58, 2.62]}, "guest_Voronoi_volume_A3": 11.5, "largest_move_of_the_host_A": 0.08, "guest_Bader_charge_e": 0.23, "segregation_energy_eV": 0.03}}], "lowest_form": {"segregation_energy_eV": {"r²SCAN": -0.07, "PBEsol": -0.07, "RPBE": -0.09}, "agreement": "The methods agree on the sign. In r²SCAN, PBEsol and RPBE the interface binds the guest. They span 0.02 eV, or 22% of the largest."}, "cohesion": {"method": "The cell is parted between its two materials by 13 Å of vacuum, with a dipole correction, and relaxed. The change in the work of separation is the guest's energy on the faces less that in its lowest form at the interface (Rice and Wang's measure), so a positive one strengthens it and a negative one embrittles it. This is ideal brittle parting, with no plasticity, and it matters only as far as the guest gathers there. r²SCAN relaxed 3 of the potential's forms on the faces. The two materials stay joined at the cell's second interface.", "lab_check": "This sort missed its lab check, of the sign of a guest's effect on adhesion. With the guest in the lowest form that counted on either face, r²SCAN (in some cases r²SCAN+rVV10) had the right sign in 12 of 13 cases where it lowers a measured adhesion, and in 6 of 11 where it raises one (3 of 11 before we found values on oxides' faces unsound, and stopped counting them). With the guest kept on the wire's face those were 9 of 13 and 9 of 11. Most of the measurements are loose, and a bare face can be far more reactive than a real one.", "doubts": ["Some of these results are doubtful; see the notes after them."], "with_the_guest_on_the_face_of_the_wire": {"form": "in place of Cu, 0.1 Å beyond the outermost plane of the face of Cu", "r²SCAN": {"site_without_the_guest": {"neighbours": "9 Cu at a mean 2.52 Å"}, "guest_to_neighbours_A": {"Cu": [2.54, 2.54, 2.54, 2.54, 2.54, 2.55, 2.63, 2.63, 2.64]}, "largest_move_of_the_host_A": 0.05, "guest_Bader_charge_e": 0.19, "change_in_work_function_eV": 0.01, "segregation_energy_eV": -0.23}, "change_in_work_of_separation_eV_per_guest": {"r²SCAN": -0.17, "PBEsol": -0.17, "RPBE": -0.1}, "at_this_coverage": {"r²SCAN": {"J_m2": -0.04, "percent_of_the_clean_work": -1.0}}, "agreement": "The methods agree on the sign. In r²SCAN, PBEsol and RPBE it lowers the work of separation of the interface. They span 0.07 eV, or 41% of the largest."}, "with_the_guest_on_the_face_of_the_other_material": {"form": "added, 2.0 Å beyond the outermost plane of the face of Ta", "r²SCAN": {"guest_to_neighbours_A": {"Ta": [2.67, 2.67, 2.97, 2.97]}, "largest_move_of_the_host_A": 0.09, "guest_Bader_charge_e": -0.25, "change_in_work_function_eV": -0.36, "segregation_energy_eV": 0.03}, "change_in_work_of_separation_eV_per_guest": {"r²SCAN": 0.1, "PBEsol": 0.16}, "at_this_coverage": {"r²SCAN": {"J_m2": 0.02, "percent_of_the_clean_work": 0.6}}}, "notes_on_the_results": {"doubts": ["The clean Cu parts more easily within itself, so this isn't where the joint would break, and its own atoms may also gain by staying on the other face."]}}, "structure": {"about": "The lowest form at the interface, relaxed in r²SCAN, in Å, from the guest outwards. The interface is normal to z.", "cell": [[7.585, 4.379, 0.0], [-2.528, 8.758, 0.0], [0.913, 1.747, 23.986]], "atoms": "Zn 0.00 0.00 0.00; Cu 1.30 -2.13 -0.20; Cu -1.27 -2.17 -0.09; Cu 1.26 2.19 -0.06; Cu -2.54 0.04 -0.11; Cu -0.18 1.42 2.11; Cu -1.26 2.21 -0.20; Cu 2.57 0.05 -0.10; Cu 1.25 0.75 -2.17; Cu -0.02 -1.43 -2.20; Cu -1.37 -0.79 2.09; Cu 1.49 -0.61 2.09; Cu -1.27 0.75 -2.22; Cu 0.19 -2.77 1.99; Cu -2.62 1.61 1.87; Cu -2.54 -1.43 -2.18; Cu 2.53 -1.41 -2.25; Cu 2.62 1.58 2.05; Cu 0.02 2.94 -2.27; Cu 1.12 3.60 2.01; Cu 2.62 -2.94 1.68; Cu 0.00 -4.29 -0.25; Cu -1.28 3.75 1.69; Cu -3.78 -2.14 -0.09; Cu -3.83 -0.61 1.98; Cu -2.50 -2.98 1.99; Cu 0.03 4.39 -0.29; Ta 0.13 -0.89 4.30; Cu 3.84 -2.15 -0.28; Cu 3.93 -0.81 1.85; Cu -3.80 2.25 -0.21; Cu -1.27 -3.60 -2.25; Cu 3.78 0.77 -2.20; Cu 2.52 2.94 -2.18; Cu 1.28 -3.60 -2.28; Cu -3.79 0.77 -2.22; Cu 1.24 -0.70 -4.26; Cu -2.51 2.97 -2.26; Cu -1.28 -0.70 -4.26; Cu -0.01 1.49 -4.30; Ta 1.19 1.74 4.31; Ta -2.10 0.83 4.27; Cu -2.50 -4.33 -0.19; Cu 2.51 4.40 -0.14; Cu 2.50 1.49 -4.25; Cu 0.00 -2.88 -4.30; Cu -2.52 1.51 -4.31; Ta 3.43 0.02 4.25; Cu -1.17 -4.99 1.89; Ta 2.41 -2.61 4.19; Ta -1.09 3.46 4.19; Ta -0.89 -3.51 4.25; Ta -3.14 -1.76 4.28; Cu -2.55 -2.88 -4.26; Cu -3.81 -0.69 -4.26; Cu 3.79 -0.69 -4.29; Cu 1.30 5.15 -2.29; Cu 2.55 -2.87 -4.33; Cu 1.28 3.69 -4.33; Cu -1.24 3.70 -4.33; Cu -0.02 0.04 -6.33; Ta 2.20 4.38 4.26; Cu 2.50 5.83 1.90; Ta -4.40 2.62 4.21; Cu -2.50 -5.78 -2.29; Ta -0.47 1.30 6.58; Cu -1.24 -5.06 -4.33; Cu 2.50 0.03 -6.30; Cu -1.28 -2.16 -6.31; Cu -5.03 1.51 -4.34; Cu 1.26 -2.16 -6.34; Cu -2.55 0.07 -6.33; Ta 1.79 -0.45 6.57; Cu 1.26 2.24 -6.37; Ta -1.49 -1.33 6.58; Cu -1.26 2.25 -6.39; Ta 0.79 -3.09 6.51; Ta 2.81 2.18 6.58; Ta -3.77 0.42 6.55; Ta 0.53 3.94 6.53; Cu -3.82 -2.14 -6.29; Ta -2.75 3.05 6.50; Cu 0.02 -4.33 -6.40; Cu 3.81 -2.15 -6.39; Cu -3.77 2.25 -6.43; Cu 0.02 4.43 -6.41; Ta 4.07 -2.19 6.50; Ta -2.50 -3.95 6.54; Cu -2.53 -4.35 -6.34; Cu 2.54 4.44 -6.41; Cu 0.00 -1.47 -8.34; Cu 1.27 0.75 -8.38; Cu -1.27 0.80 -8.39; Cu -2.56 -1.39 -8.29; Cu 2.50 -1.43 -8.39; Ta 0.15 -0.88 8.89; Cu 0.00 2.96 -8.48; Ta 1.16 1.75 8.90; Ta -2.12 0.86 8.88; Cu -1.29 -3.64 -8.40; Cu 2.54 2.99 -8.44; Cu 1.26 -3.60 -8.49; Cu -3.78 0.82 -8.52; Cu -2.53 3.00 -8.56; Ta 3.44 -0.02 8.87; Ta 2.43 -2.64 8.82; Ta -0.85 -3.51 8.84; Ta -1.12 3.49 8.83; Ta -3.13 -1.77 8.90; Cu -3.84 -3.61 -8.30; Cu 1.25 5.15 -8.50; Ta 2.18 4.37 8.85; Ta -4.39 2.62 8.82; Cu -1.25 -0.75 -10.28; Cu 0.08 1.39 -10.46; Cu 1.17 -0.75 -10.47; Cu -2.56 -5.81 -8.48; Cu 2.56 1.56 -10.48; Cu -2.62 -2.83 -10.26; Cu -0.18 -2.98 -10.57; Cu -2.35 1.60 -10.66; Cu 3.66 -0.57 -10.43; Cu 2.49 -2.77 -10.56; Cu -3.65 -0.59 -10.58; Cu 1.30 3.61 -10.58; Ta -0.49 1.34 11.20; Ta 1.82 -0.46 11.16; Cu -1.17 3.79 -10.64; Ta -1.46 -1.34 11.21; Ta 0.80 -3.08 11.11; Ta 2.80 2.17 11.19; Ta -3.79 0.42 11.14; Ta 0.52 3.97 11.14; Ta -2.78 3.05 11.10; Cu -5.15 1.42 -10.64; Cu -1.46 -5.15 -10.66; Ta -2.48 -3.98 11.15; Ta 1.55 6.56 11.12"}, "run_times": ["relaxations with the learned potential PET-MAD, which propose the guest's sites, 3 runs (108 to 138 atoms): 106 to 172 s each on 16 vCPUs (AMD EPYC).", "r²SCAN relaxation, 19 runs (108 to 138 atoms): 78 to 793 s each on 8 vCPUs (AMD EPYC, Intel Xeon).", "r²SCAN single point, with a search for lower electronic states, in the DFT code (108 atoms): 354 s on 16 vCPUs (AMD EPYC).", "r²SCAN single point, with a search for lower electronic states, in the DFT code, 13 runs (108 to 139 atoms): 32 to 113 s each on one H200.", "PBEsol stresses of the perfect crystal, for its lattice, in the DFT code (1 atoms): 4 s on 16 vCPUs (AMD EPYC).", "PBEsol single point, with a search for lower electronic states, in the DFT code, 2 runs (108 atoms): 319 to 584 s each on 8 vCPUs (AMD EPYC).", "RPBE stresses of the perfect crystal, for its lattice, in the DFT code (1 atoms): 5 s on 16 vCPUs (AMD EPYC).", "RPBE single point, with a search for lower electronic states, in the DFT code, 2 runs (108 atoms): 466 to 612 s each on 8 vCPUs (AMD EPYC).", "PBEsol single point, with a search for lower electronic states, in the DFT code, 4 runs (138 to 139 atoms): 26 to 39 s each on one H200.", "PBEsol single point, with a search for lower electronic states, in the DFT code, 2 runs (138 atoms): 29 to 37 s each on one H100.", "RPBE single point, with a search for lower electronic states, in the DFT code, 5 runs (138 to 139 atoms): 28 to 44 s each on one H200.", "RPBE single point, with a search for lower electronic states, in the DFT code (138 atoms): 28 s on one H100.", "r²SCAN relaxation, 5 runs (138 to 139 atoms): 15 to 17 s each on one H200.", "r²SCAN single point, with a search for lower electronic states, in the DFT code (138 atoms): 87 s on one H100."]}